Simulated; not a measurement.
{"formula": "CuGe", "space_group": "P6_3/mmc", "property": "relaxed structure and formation energy", "method": {"name": "r²SCAN", "program": "dft", "known_error": "On alloys and other crystals with few anions or none in our tests, it missed measured formation enthalpies by 0.05 eV per atom and volumes by 1.5% on average. Its competing phases and elements may have used one too. Put on one zero, their energies agreed within 0.13 meV per atom in nine of ten, but about one magnetic run in fifty ended in another state."}, "notes": ["A learned potential took the relaxation's first steps, and DFT finished it. No distortion of lower symmetry was looked for, except any that an order of spins or orbitals brings, so the crystal may be unstable against one.", "The hull is built from a list of measured and predicted phases of these elements, in the same method. Most of those were relaxed by a learned potential and then loosely by DFT, which in a few left the potential's cell as it was.", "In our tests the cohesive energies of 22 transition metals missed by 0.4 eV per atom on average, and a compound carries its elements' errors in proportion.", "The states at the Fermi level are averaged over about 0.1 eV.", "The formation energy is relative to fcc Cu and diamond Ge.", "Our list of phases has no other structure of this formula, so none was compared."], "structure": {"cell": {"a": 3.797, "c": 4.887}, "sites": [["Cu", "2a", 0, 0, 0], ["Ge", "2c", "1/3", "2/3", 0.25]], "relaxed_in": "r²SCAN", "before_relaxation": {"source": "a calculated one from the Alexandria database", "space_group": "P6_3/mmc", "cell": {"a": 3.847, "c": 4.948}, "sites": [["Cu", "2a", 0, 0, 0], ["Ge", "2c", "1/3", "2/3", 0.25]]}}, "values": {"formation_energy_eV_per_atom": 0.119, "energy_above_hull_meV_per_atom": 119, "cohesive_energy_eV_per_atom": 3.77, "band_gap_eV": 0.0, "states_at_fermi_level_per_eV_per_atom": 0.32, "unenhanced_sommerfeld_coefficient_mJ_per_K2_per_mol_of_atoms": 0.76, "density_g_per_cm3": 7.41, "volume_Å3_per_atom": 15.25, "magnetic_order": "none", "dimensions_of_bonding": 3, "is_polar": false, "nearest_neighbours_Å": {"Cu–Cu": 2.44, "Cu–Ge": 2.51}, "neighbours": {"Cu": "2 Cu at 2.44 Å and 6 Ge at 2.51 Å", "Ge": "6 Cu at 2.51 Å"}, "shortest_distances_of_other_pairs_Å": {"Ge–Ge": 3.28}, "lowest_mixture_of_other_formulas": [{"formula": "Cu", "share_of_atoms": 0.5}, {"formula": "Ge", "share_of_atoms": 0.5}], "energy_above_that_mixture_meV_per_atom": 119}, "notes_on_the_results": {"notes": ["The relaxed crystal is itself among the listed phases, one built by analogy with a form of CuSn.", "No lower state came from starting with parallel spins."]}, "run_times": {"relaxation_and_ground_state": ["The learned potential PET-MAD, first guess at the structure, which DFT may not use (4 atoms): 12 s on 4 vCPUs (AMD EPYC).", "r²SCAN single point, 4 runs (4 atoms): from 7 s (180 k-points, spin-polarised) to 8 s (567 k-points, spin-polarised, light settings) on 4 vCPUs (AMD EPYC), summing to 29 s.", "r²SCAN relaxation (4 atoms, 800 k-points, 5 steps): 10 s on 4 vCPUs (AMD EPYC).", "r²SCAN relaxation (4 atoms, 4,200 k-points, 5 steps): 12 s on 16 vCPUs (AMD EPYC).", "r²SCAN single point with band energies (4 atoms, 968 k-points, bands at 284 k-points): 12 s on 4 vCPUs (AMD EPYC).", "Together these used 7.4 vCPU-minutes."]}}